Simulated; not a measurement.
{"formula": "NiRhP", "space_group": "P4/nmm", "property": "phonon-limited electrical resistivity", "method": {"name": "Harmonic phonons and their coupling to the electrons by linear response in r²SCAN, without spin–orbit coupling, and then the Boltzmann equation, whose result our own script scales to the converged plasma energy", "program": "dft", "known_error": "In our tests it gave 0.35 to 1.6 times the measured resistivities of 37 compounds, and typically 0.85 times."}, "notes": ["The mesh of phonons stands for a supercell 12 Å wide. The electrons' smearing of 0.4 eV, with which the phonons were calculated, can hide a weak charge-density wave. For the sums over the Fermi surface, the phonons and their coupling were interpolated onto a much denser mesh.", "The resistivity that is given without an axis is the inverse of the conductivity's mean over directions, the mean free path is a mean too, and the plasma energy a root mean square.", "In our tests on 20 superconductors, λ in r²SCAN was typically 1.5 times the value inferred from experiment."], "caution": "Some of these results are doubtful; see the notes after them.", "structure": {"origin_choice": 2, "cell": {"a": 3.491, "c": 5.833}, "sites": [["Ni", "2a", 0.75, 0.25, 0], ["Rh", "2c", 0.25, 0.25, 0.3682], ["P", "2c", 0.25, 0.25, 0.753]], "relaxed_in": "r²SCAN", "starting_structure": "a calculated one from the Materials Project"}, "values": {"resistivity_300K_microohm_cm": 19, "resistivity_by_axis_300K_microohm_cm": {"a": 20, "c": 19}, "resistivity_rise_300K_percent_per_K": 0.37, "resistivity_77K_microohm_cm": 3.2, "resistivity_of_8nm_wire_along_best_of_three_axes_300K_microohm_cm": 60, "current_weighted_mean_free_path_300K_nm": 17, "drude_lifetime_300K_fs": 25, "electronic_thermal_conductivity_by_wiedemann_franz_300K_W_per_m_K": 38, "plasma_energy_eV": 3.2, "plasma_energy_by_axis_eV": {"a": 3.3, "c": 3.1}, "root_mean_square_fermi_speed_1e6_m_per_s": 0.63, "states_of_both_spins_at_fermi_level_per_eV_per_atom": 0.12, "electron_phonon_coupling_lambda": 0.16, "transport_electron_phonon_coupling": 0.18, "phonon_energy_below_which_half_of_the_transport_coupling_lies_meV": 14, "phonon_energy_below_which_half_of_the_resistivity_at_77K_lies_meV": 12}, "ground_state": {"method": "r²SCAN", "program": "dft", "energy_above_hull_meV_per_atom": 0, "magnetic_order": "none"}, "notes_on_the_results": {"notes": ["In μΩ cm, the resistivity is 1207 times the transport coupling, λ_tr, over the square of the plasma energy in eV, times 0.95 for how fully 300 K excites the phonons, and times 0.95 for the rest: the current favours the states that scatter least, and the bands change within kT of the Fermi level. The rise with temperature and the value at 77 K are by Ziman's formula, which at 77 K lay 10 to 80% above the full Boltzmann equation in our tests.", "The wire is a square one along a, the best of three directions at right angles, whose walls scatter every electron diffusely. Wires in other directions may differ: in our two tests on cubic metals, they gave up to 7% more in NiAl, and about twice as much in ReO₃.", "The mean free path isn't scaled to the converged plasma energy, and its convergence with the mesh for the Fermi surface wasn't checked. With an eighth of the points on the mesh for the Fermi surface, the resistivity comes out 4% lower, and changes by up to 5% along single directions, and the wire's differs by 1%. The full mesh's density of states is within 3% of the converged one. The phonons' own mesh wasn't refined. At q = (0, 0, 0.5), q = (0.5, 0, 0), q = (0.5, 0, 0.5) and q = (0.5, 0.5, 0) in the reciprocal axes of the cell that is given, where a distortion would double the primitive cell, the phonons are merely interpolated, so an instability there could be missed."]}, "run_times": {"this_property": ["r²SCAN single point, 2 runs (6 atoms): 4 s (128 k-points) and 7 s (1,210 k-points) on 4 vCPUs (AMD EPYC).", "r²SCAN relaxation (6 atoms, 512 k-points, 3 steps): 9 s on 4 vCPUs (AMD EPYC).", "r²SCAN DFPT electron–phonon coupling with its ground state, Boltzmann resistivity and Eliashberg equations (6 atoms, 486 k-points, 18-point q-mesh, 9,216-point fine k- and q-mesh): 16 min on 60 vCPUs (AMD EPYC).", "Together these used 16 vCPU-hours."]}}